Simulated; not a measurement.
{"material": "amorphous Zr₀.₈Hf₀.₂O₂ on Ga₂AsSb", "family": "amorphous insulators on silicon, germanium and other cubic channels", "design": {"channel": "Ga2AsSb", "host": "Zr", "guest": "Hf", "share": 0.2, "nitrogen": 0}, "what": "one periodic stack of amorphous Zr₀.₈Hf₀.₂O₂ and Ga₂AsSb(001), with two interfaces", "formula": "Ga48Hf9Zr36As20O102Sb20", "method": "A stack is periodic, with two abrupt interfaces on Ga₂AsSb(001), and has no native oxide, interlayer, hydrogen or fixed charge. Both of the channel's faces end in Ga. The insulator has just enough extra anions to take the electrons of the faces' cut bonds. The channel is an unstrained, ordered cell of eight atoms, and not a random alloy. The insulator was melted and quenched between the faces by the learned potential PET-MAD, with every mass set to 25 u, under restraints that keep the channel whole, its back bonds free of anions, the anions apart and the film unpolarised. Then r²SCAN relaxed it for up to about eight steps at one k-point, with the channel's inner planes held, and lined up the two sides by the potentials at their atoms. The insulator's edges are medians over 6 cells of the glass alone, which PET-MAD quenched and r²SCAN relaxed. They are from PBE0 with 1/ε∞ of exact exchange, in one snapshot of PET-MAD's zero-point and 300 K vibrations. The channel's edges are HSE06's at r²SCAN's lattice, with the valence edge raised as spin–orbit coupling raises r²SCAN's. The code is our DFT code, but for the channel's lattice and spin–orbit shift and the glass's ε∞, which are VASP's.", "check_against_measurements": {"summary": "This method failed its check, against internal photoemission from one group on 12 channels and photoemission from seven groups on silicon. Between channels, a change in the insulator's conduction edge over the channel's valence edge was 0.68 eV off (root mean square), where 0.5 was allowed and predicting no change gives 0.70. A change of insulator was 0.69 eV off for electrons, against 0.64, and 0.87 for holes, against 0.92. Without silica, both were about twice as far off as predicting no change. Against internal photoemission, the conduction edges of insulators other than silica lay 0.5 eV too low on silicon, on average, and 0.5 eV too high on germanium. Barriers for holes were 0.7 eV too high on average, and Al₂O₃'s and HfO₂'s on silicon 0.9 to 2.3 eV too high. Nine of the alloy channels weren't compared, SiGe among them. The channel's gap, which the barrier for electrons subtracts, is unchecked, as are the density, the permittivity and the bonds.", "properties": {}}, "caveats": ["The potential feels no long-range field, and it sets where the ions near the interface end up, and so the interface's dipole. Melting eight pairs again in r²SCAN moved their mean barriers by up to 0.7 eV, and the standard errors leave that out.", "A stack has a gap if r²SCAN gives it over 0.3 eV at its one k-point. The others are averaged in, and the mean is unsound if they are the majority.", "By our own rule, a cell is partly crystallised if its cations' strongest Bragg peak is over half a perfect crystal's. Glassy ones have 0.15 to 0.4 of it, and some lie between.", "The hybrid's gaps of these glasses can miss those of real films by about 2 eV either way. Silica's is 9.9 eV against a measured 8.9 (Afanas'ev and Stesmans, 2000)."], "this_stack": {"electron_barrier_ev": 1.989, "hole_barrier_ev": 3.133, "r2scan_gap_at_one_k_point_ev": 1.317}, "mean_of_all_stacks": {"electron_barrier_ev": 1.904, "hole_barrier_ev": 3.216, "percent_with_a_gap": 100.0}, "partly_crystallised": false, "strongest_bragg_peak_of_the_cations": 0.282, "mean_atom_of_the_channel_faces": {"bonds_to_insulator_anions": 2.0, "bonds_to_insulator_cations": 0.188, "bonds_along_the_face": 0.0, "share_with_under_four_bonds": 0.0}, "largest_force_left_ev_angstrom": 0.037, "quench_ps": 13.8, "structure_from_learned_potential": {"lattice_angstrom": [[11.814, 0.0, 0.0], [0.0, 11.814, 0.0], [0.0, 0.0, 31.144]], "sites_fractional": [["Ga", 0.0133, 0.9695, 0.4728], ["Ga", 0.2539, 0.2784, 0.4649], ["Ga", 0.0742, 0.5305, 0.4766], ["Ga", 0.2444, 0.7546, 0.4702], ["Ga", 0.5119, 0.0091, 0.4675], ["Ga", 0.7112, 0.2294, 0.482], ["Ga", 0.478, 0.4651, 0.4758], ["Ga", 0.7833, 0.7801, 0.4817], ["As", 0.1296, 0.3908, 0.4219], ["Sb", 0.3716, 0.1289, 0.4223], ["As", 0.1279, 0.8681, 0.4209], ["Sb", 0.3923, 0.6316, 0.427], ["As", 0.6256, 0.3709, 0.4304], ["Sb", 0.8821, 0.1292, 0.4365], ["As", 0.6423, 0.8808, 0.4293], ["Sb", 0.889, 0.6238, 0.435], ["Ga", 0.008, 0.2521, 0.3814], ["Ga", 0.2417, 0.0017, 0.3772], ["Ga", 0.0032, 0.742, 0.3786], ["Ga", 0.2519, 0.5133, 0.3782], ["Ga", 0.5119, 0.2526, 0.3789], ["Ga", 0.7504, 0.0086, 0.3817], ["Ga", 0.5228, 0.7571, 0.3803], ["Ga", 0.747, 0.5039, 0.3837], ["As", 0.125, 0.125, 0.3319], ["Sb", 0.375, 0.375, 0.3319], ["As", 0.125, 0.625, 0.3319], ["Sb", 0.375, 0.875, 0.3319], ["As", 0.625, 0.125, 0.3319], ["Sb", 0.875, 0.375, 0.3319], ["As", 0.625, 0.625, 0.3319], ["Sb", 0.875, 0.875, 0.3319], ["Ga", 0.0087, 0.0, 0.2845], ["Ga", 0.2413, 0.25, 0.2845], ["Ga", 0.0087, 0.5, 0.2845], ["Ga", 0.2413, 0.75, 0.2845], ["Ga", 0.5087, 0.0, 0.2845], ["Ga", 0.7413, 0.25, 0.2845], ["Ga", 0.5087, 0.5, 0.2845], ["Ga", 0.7413, 0.75, 0.2845], ["As", 0.125, 0.375, 0.2371], ["Sb", 0.375, 0.125, 0.2371], ["As", 0.125, 0.875, 0.2371], ["Sb", 0.375, 0.625, 0.2371], ["As", 0.625, 0.375, 0.2371], ["Sb", 0.875, 0.125, 0.2371], ["As", 0.625, 0.875, 0.2371], ["Sb", 0.875, 0.625, 0.2371], ["Ga", 0.0087, 0.25, 0.1897], ["Ga", 0.2413, 0.0, 0.1897], ["Ga", 0.0087, 0.75, 0.1897], ["Ga", 0.2413, 0.5, 0.1897], ["Ga", 0.5087, 0.25, 0.1897], ["Ga", 0.7413, 0.0, 0.1897], ["Ga", 0.5087, 0.75, 0.1897], ["Ga", 0.7413, 0.5, 0.1897], ["As", 0.125, 0.125, 0.1422], ["Sb", 0.375, 0.375, 0.1422], ["As", 0.125, 0.625, 0.1422], ["Sb", 0.375, 0.875, 0.1422], ["As", 0.625, 0.125, 0.1422], ["Sb", 0.875, 0.375, 0.1422], ["As", 0.625, 0.625, 0.1422], ["Sb", 0.875, 0.875, 0.1422], ["Ga", 0.003, 0.0016, 0.0934], ["Ga", 0.2416, 0.2501, 0.0948], ["Ga", 0.0018, 0.5098, 0.0956], ["Ga", 0.2427, 0.7503, 0.0922], ["Ga", 0.5038, 0.0022, 0.0931], ["Ga", 0.7411, 0.2487, 0.0954], ["Ga", 0.4986, 0.5104, 0.0963], ["Ga", 0.7417, 0.7539, 0.092], ["As", 0.1247, 0.3855, 0.0535], ["Sb", 0.3665, 0.125, 0.0422], ["As", 0.1203, 0.8783, 0.0461], ["Sb", 0.369, 0.6205, 0.0415], ["As", 0.615, 0.3785, 0.0552], ["Sb", 0.8664, 0.1249, 0.0429], ["As", 0.6176, 0.8804, 0.0444], ["Sb", 0.8828, 0.637, 0.0428], ["Ga", 0.0134, 0.2626, 0.0082], ["Ga", 0.2025, 0.0259, 0.9974], ["Ga", 0.0425, 0.7396, 0.9912], ["Ga", 0.2123, 0.5048, 0.9958], ["Ga", 0.5034, 0.2643, 0.0034], ["Ga", 0.7014, 0.0301, 0.996], ["Ga", 0.5183, 0.7366, 0.9971], ["Ga", 0.727, 0.5062, 0.0116], ["O", 0.2691, 0.5165, 0.8676], ["Hf", 0.2021, 0.8113, 0.8133], ["Zr", 0.1379, 0.2255, 0.7401], ["O", 0.6575, 0.4278, 0.8895], ["Zr", 0.0029, 0.8822, 0.5622], ["Zr", 0.1418, 0.2713, 0.9276], ["Zr", 0.1231, 0.9416, 0.7259], ["O", 0.0784, 0.5256, 0.6329], ["O", 0.7887, 0.9261, 0.7717], ["O", 0.6037, 0.5283, 0.7022], ["O", 0.1296, 0.1668, 0.9815], ["O", 0.1496, 0.7767, 0.6859], ["Zr", 0.7218, 0.6407, 0.6761], ["O", 0.4181, 0.776, 0.6637], ["O", 0.6147, 0.9316, 0.6636], ["O", 0.929, 0.3925, 0.6075], ["Hf", 0.3103, 0.1499, 0.656], ["Zr", 0.5949, 0.1111, 0.6668], ["Zr", 0.0887, 0.9334, 0.9009], ["O", 0.4335, 0.5946, 0.7551], ["O", 0.2012, 0.9649, 0.8456], ["Zr", 0.9732, 0.6767, 0.8861], ["Zr", 0.3898, 0.9958, 0.7507], ["Zr", 0.6143, 0.3534, 0.8327], ["O", 0.1111, 0.1209, 0.89], ["O", 0.1149, 0.9721, 0.5201], ["Zr", 0.9477, 0.4485, 0.6752], ["Zr", 0.8859, 0.7964, 0.7956], ["Zr", 0.8713, 0.5125, 0.7913], ["O", 0.816, 0.7751, 0.6967], ["O", 0.9982, 0.7931, 0.9376], ["O", 0.8192, 0.2482, 0.906], ["O", 0.0143, 0.6088, 0.7128], ["O", 0.2704, 0.793, 0.5283], ["O", 0.787, 0.5205, 0.5638], ["O", 0.9427, 0.0075, 0.594], ["Zr", 0.9324, 0.1523, 0.8693], ["O", 0.7515, 0.4272, 0.9596], ["O", 0.1904, 0.2484, 0.5171], ["O", 0.2065, 0.6534, 0.7867], ["O", 0.4589, 0.4132, 0.8417], ["O", 0.606, 0.1976, 0.8022], ["Zr", 0.5289, 0.8538, 0.6116], ["Zr", 0.26, 0.821, 0.6404], ["O", 0.2638, 0.6672, 0.6068], ["O", 0.2012, 0.6131, 0.4928], ["O", 0.5698, 0.2854, 0.6884], ["O", 0.4385, 0.0706, 0.6964], ["O", 0.9097, 0.8685, 0.504], ["Zr", 0.6033, 0.6209, 0.773], ["O", 0.0244, 0.3087, 0.8759], ["O", 0.0785, 0.3809, 0.7095], ["O", 0.2741, 0.2419, 0.7064], ["Zr", 0.558, 0.1541, 0.5619], ["Zr", 0.7292, 0.9099, 0.8865], ["Hf", 0.2526, 0.1283, 0.842], ["O", 0.8291, 0.4947, 0.7252], ["O", 0.3119, 0.3268, 0.6246], ["O", 0.5394, 0.9245, 0.7607], ["O", 0.5825, 0.9944, 0.5829], ["O", 0.4998, 0.5474, 0.5264], ["O", 0.1211, 0.6146, 0.9752], ["O", 0.0455, 0.8511, 0.7757], ["O", 0.9104, 0.1303, 0.8085], ["Zr", 0.7542, 0.1127, 0.7824], ["Hf", 0.6586, 0.5792, 0.9211], ["Zr", 0.2463, 0.4965, 0.6305], ["O", 0.9272, 0.9987, 0.8946], ["Zr", 0.3564, 0.5788, 0.816], ["O", 0.3391, 0.7461, 0.8451], ["O", 0.8541, 0.8112, 0.8575], ["O", 0.8338, 0.5869, 0.9091], ["O", 0.4618, 0.1689, 0.6271], ["Hf", 0.2915, 0.9741, 0.5442], ["O", 0.1819, 0.1414, 0.6135], ["O", 0.3716, 0.3602, 0.4933], ["O", 0.4291, 0.5122, 0.6417], ["O", 0.2546, 0.4046, 0.951], ["O", 0.4961, 0.344, 0.9509], ["O", 0.7159, 0.0456, 0.8468], ["O", 0.5273, 0.6469, 0.8283], ["Zr", 0.4816, 0.7613, 0.8859], ["O", 0.6935, 0.0737, 0.7196], ["O", 0.2761, 0.8671, 0.7561], ["O", 0.6549, 0.7364, 0.8967], ["O", 0.6293, 0.172, 0.9809], ["O", 0.2321, 0.9871, 0.6736], ["O", 0.0339, 0.4567, 0.7883], ["O", 0.3677, 0.9197, 0.5996], ["Zr", 0.8946, 0.4181, 0.9035], ["O", 0.9788, 0.7367, 0.5986], ["Zr", 0.1521, 0.5363, 0.7426], ["O", 0.144, 0.9074, 0.6005], ["O", 0.2556, 0.4475, 0.7862], ["O", 0.4599, 0.7885, 0.9469], ["Zr", 0.9805, 0.7388, 0.6693], ["O", 0.5971, 0.12, 0.4972], ["O", 0.7841, 0.2688, 0.7577], ["O", 0.2562, 0.2994, 0.8782], ["O", 0.4047, 0.9439, 0.5011], ["O", 0.055, 0.1134, 0.7008], ["O", 0.6321, 0.4569, 0.6115], ["O", 0.9946, 0.9126, 0.6786], ["Hf", 0.6639, 0.286, 0.9325], ["O", 0.3754, 0.1301, 0.5501], ["Zr", 0.3386, 0.6382, 0.5479], ["Zr", 0.6305, 0.6115, 0.5642], ["O", 0.721, 0.2685, 0.5392], ["Zr", 0.7638, 0.3546, 0.595], ["O", 0.0971, 0.7842, 0.8641], ["O", 0.1944, 0.9486, 0.9477], ["O", 0.831, 0.4138, 0.84], ["O", 0.3972, 0.0925, 0.803], ["O", 0.6312, 0.6188, 0.9834], ["Zr", 0.0638, 0.042, 0.638], ["O", 0.869, 0.5954, 0.6474], ["O", 0.6453, 0.7036, 0.6243], ["O", 0.3823, 0.1116, 0.8823], ["Hf", 0.3866, 0.4265, 0.9043], ["O", 0.2711, 0.56, 0.6942], ["O", 0.2823, 0.4775, 0.5657], ["O", 0.0341, 0.5162, 0.8836], ["O", 0.5485, 0.9172, 0.8695], ["O", 0.7984, 0.3509, 0.666], ["O", 0.1578, 0.2478, 0.8059], ["O", 0.5858, 0.2244, 0.8818], ["O", 0.6631, 0.2102, 0.6157], ["Zr", 0.146, 0.4096, 0.8373], ["Zr", 0.7006, 0.3677, 0.7191], ["O", 0.7072, 0.7223, 0.5278], ["O", 0.481, 0.7212, 0.5718], ["O", 0.0194, 0.5137, 0.5299], ["Zr", 0.4422, 0.6203, 0.6913], ["O", 0.7211, 0.9676, 0.9438], ["O", 0.6017, 0.7305, 0.7184], ["O", 0.489, 0.3177, 0.5671], ["O", 0.6588, 0.4587, 0.782], ["O", 0.2032, 0.0676, 0.7607], ["O", 0.0004, 0.3434, 0.956], ["O", 0.4805, 0.5721, 0.9098], ["Hf", 0.3144, 0.2997, 0.5542], ["Zr", 0.9502, 0.5544, 0.5823], ["Zr", 0.501, 0.3547, 0.6309], ["O", 0.9521, 0.6458, 0.8195], ["Zr", 0.5242, 0.0851, 0.85], ["Hf", 0.6745, 0.8922, 0.7233], ["O", 0.7677, 0.6722, 0.7804]]}, "structure_after_r2scan": {"lattice_angstrom": [[11.814, 0.0, 0.0], [0.0, 11.814, 0.0], [0.0, 0.0, 31.144]], "sites_fractional": [["Ga", 0.0101, 0.9631, 0.4732], ["Ga", 0.2528, 0.2732, 0.4646], ["Ga", 0.073, 0.5251, 0.4767], ["Ga", 0.2445, 0.7487, 0.4699], ["Ga", 0.5097, 0.0016, 0.468], ["Ga", 0.709, 0.2207, 0.4825], ["Ga", 0.4762, 0.459, 0.4755], ["Ga", 0.7808, 0.7749, 0.4819], ["As", 0.1299, 0.3875, 0.4216], ["Sb", 0.3719, 0.1242, 0.4231], ["As", 0.127, 0.8642, 0.4214], ["Sb", 0.3934, 0.6278, 0.4269], ["As", 0.6243, 0.3644, 0.431], ["Sb", 0.8814, 0.1254, 0.4374], ["As", 0.6423, 0.877, 0.4295], ["Sb", 0.8883, 0.6206, 0.4352], ["Ga", 0.0063, 0.2499, 0.3815], ["Ga", 0.2402, 0.9997, 0.3774], ["Ga", 0.0013, 0.7399, 0.3786], ["Ga", 0.2511, 0.5121, 0.3781], ["Ga", 0.5096, 0.2499, 0.3788], ["Ga", 0.75, 0.0074, 0.3819], ["Ga", 0.5218, 0.7557, 0.3801], ["Ga", 0.7455, 0.5012, 0.3839], ["As", 0.125, 0.125, 0.3319], ["Sb", 0.375, 0.375, 0.3319], ["As", 0.125, 0.625, 0.3319], ["Sb", 0.375, 0.875, 0.3319], ["As", 0.625, 0.125, 0.3319], ["Sb", 0.875, 0.375, 0.3319], ["As", 0.625, 0.625, 0.3319], ["Sb", 0.875, 0.875, 0.3319], ["Ga", 0.0087, 0.0, 0.2845], ["Ga", 0.2413, 0.25, 0.2845], ["Ga", 0.0087, 0.5, 0.2845], ["Ga", 0.2413, 0.75, 0.2845], ["Ga", 0.5087, 0.0, 0.2845], ["Ga", 0.7413, 0.25, 0.2845], ["Ga", 0.5087, 0.5, 0.2845], ["Ga", 0.7413, 0.75, 0.2845], ["As", 0.125, 0.375, 0.2371], ["Sb", 0.375, 0.125, 0.2371], ["As", 0.125, 0.875, 0.2371], ["Sb", 0.375, 0.625, 0.2371], ["As", 0.625, 0.375, 0.2371], ["Sb", 0.875, 0.125, 0.2371], ["As", 0.625, 0.875, 0.2371], ["Sb", 0.875, 0.625, 0.2371], ["Ga", 0.0087, 0.25, 0.1897], ["Ga", 0.2413, 0.0, 0.1897], ["Ga", 0.0087, 0.75, 0.1897], ["Ga", 0.2413, 0.5, 0.1897], ["Ga", 0.5087, 0.25, 0.1897], ["Ga", 0.7413, 0.0, 0.1897], ["Ga", 0.5087, 0.75, 0.1897], ["Ga", 0.7413, 0.5, 0.1897], ["As", 0.125, 0.125, 0.1422], ["Sb", 0.375, 0.375, 0.1422], ["As", 0.125, 0.625, 0.1422], ["Sb", 0.375, 0.875, 0.1422], ["As", 0.625, 0.125, 0.1422], ["Sb", 0.875, 0.375, 0.1422], ["As", 0.625, 0.625, 0.1422], ["Sb", 0.875, 0.875, 0.1422], ["Ga", 0.0037, 0.0, 0.0935], ["Ga", 0.2431, 0.2476, 0.0951], ["Ga", 0.0026, 0.5088, 0.0958], ["Ga", 0.243, 0.7487, 0.092], ["Ga", 0.5045, 0.0005, 0.093], ["Ga", 0.7423, 0.2462, 0.0956], ["Ga", 0.4991, 0.5089, 0.0961], ["Ga", 0.7423, 0.7523, 0.0921], ["As", 0.124, 0.3812, 0.0539], ["Sb", 0.3642, 0.1196, 0.042], ["As", 0.1166, 0.8718, 0.0461], ["Sb", 0.3676, 0.6158, 0.041], ["As", 0.6137, 0.3727, 0.0555], ["Sb", 0.8642, 0.1197, 0.0427], ["As", 0.617, 0.8749, 0.0444], ["Sb", 0.8804, 0.6316, 0.0423], ["Ga", 0.0107, 0.2579, 0.0097], ["Ga", 0.1997, 0.0177, 0.9981], ["Ga", 0.0382, 0.7307, 0.9908], ["Ga", 0.2104, 0.4974, 0.9961], ["Ga", 0.5036, 0.2562, 0.0041], ["Ga", 0.7016, 0.0207, 0.9957], ["Ga", 0.519, 0.7294, 0.9969], ["Ga", 0.7263, 0.4976, 0.0116], ["O", 0.2663, 0.5027, 0.8678], ["Hf", 0.2017, 0.7995, 0.8138], ["Zr", 0.1329, 0.2139, 0.7413], ["O", 0.6529, 0.416, 0.8898], ["Zr", 0.9981, 0.874, 0.5629], ["Zr", 0.1386, 0.2613, 0.9292], ["Zr", 0.1182, 0.9292, 0.7263], ["O", 0.0746, 0.5189, 0.6337], ["O", 0.7831, 0.9125, 0.7728], ["O", 0.6007, 0.5165, 0.7025], ["O", 0.1263, 0.1594, 0.9827], ["O", 0.1457, 0.7669, 0.6861], ["Zr", 0.7174, 0.6304, 0.6768], ["O", 0.4129, 0.7652, 0.6633], ["O", 0.6081, 0.9113, 0.6665], ["O", 0.9259, 0.386, 0.607], ["Hf", 0.3041, 0.1417, 0.6559], ["Zr", 0.5882, 0.0913, 0.663], ["Zr", 0.086, 0.9211, 0.9011], ["O", 0.4302, 0.5777, 0.7558], ["O", 0.2003, 0.9531, 0.8464], ["Zr", 0.9705, 0.6643, 0.8851], ["Zr", 0.3808, 0.9923, 0.7509], ["Zr", 0.611, 0.3397, 0.8334], ["O", 0.1075, 0.1085, 0.8913], ["O", 0.1111, 0.9645, 0.5206], ["Zr", 0.9447, 0.4373, 0.6749], ["Zr", 0.8832, 0.7807, 0.7939], ["Zr", 0.8698, 0.4963, 0.7909], ["O", 0.8135, 0.7607, 0.6994], ["O", 0.9952, 0.781, 0.9365], ["O", 0.8177, 0.2373, 0.9068], ["O", 0.0109, 0.5976, 0.7144], ["O", 0.2666, 0.7864, 0.5284], ["O", 0.7835, 0.5145, 0.5638], ["O", 0.9372, 0.998, 0.5952], ["Zr", 0.9292, 0.1402, 0.8693], ["O", 0.7493, 0.4173, 0.9597], ["O", 0.1875, 0.2444, 0.5166], ["O", 0.2057, 0.6423, 0.7867], ["O", 0.4558, 0.3989, 0.843], ["O", 0.6064, 0.1845, 0.8018], ["Zr", 0.5223, 0.8421, 0.6143], ["Zr", 0.2539, 0.8125, 0.6402], ["O", 0.2596, 0.6594, 0.6065], ["O", 0.2023, 0.6056, 0.4922], ["O", 0.5662, 0.2733, 0.6883], ["O", 0.4339, 0.0555, 0.6945], ["O", 0.9069, 0.8629, 0.5043], ["Zr", 0.6005, 0.6025, 0.7733], ["O", 0.0222, 0.296, 0.8766], ["O", 0.0755, 0.3695, 0.7095], ["O", 0.2694, 0.2295, 0.7073], ["Zr", 0.5522, 0.1499, 0.5625], ["Zr", 0.7325, 0.8991, 0.8862], ["Hf", 0.2536, 0.1167, 0.8455], ["O", 0.8266, 0.4796, 0.7253], ["O", 0.3052, 0.3199, 0.6246], ["O", 0.5306, 0.9189, 0.7633], ["O", 0.577, 0.0001, 0.5948], ["O", 0.4965, 0.5423, 0.5261], ["O", 0.121, 0.6082, 0.9754], ["O", 0.0434, 0.8386, 0.7759], ["O", 0.9105, 0.1196, 0.8082], ["Zr", 0.7539, 0.0999, 0.7816], ["Hf", 0.6571, 0.5678, 0.9213], ["Zr", 0.2426, 0.489, 0.6307], ["O", 0.9238, 0.9856, 0.8942], ["Zr", 0.3537, 0.5667, 0.8167], ["O", 0.3382, 0.7341, 0.8453], ["O", 0.8534, 0.7976, 0.8559], ["O", 0.8323, 0.5746, 0.9087], ["O", 0.4547, 0.1662, 0.6279], ["Hf", 0.2873, 0.9659, 0.5444], ["O", 0.173, 0.1338, 0.615], ["O", 0.37, 0.3543, 0.4932], ["O", 0.4249, 0.504, 0.6426], ["O", 0.2519, 0.3956, 0.9517], ["O", 0.4943, 0.3338, 0.9511], ["O", 0.7184, 0.0365, 0.8471], ["O", 0.5251, 0.6319, 0.8283], ["Zr", 0.4824, 0.7506, 0.8858], ["O", 0.6867, 0.0589, 0.7186], ["O", 0.2733, 0.8587, 0.7566], ["O", 0.655, 0.7238, 0.8965], ["O", 0.628, 0.1624, 0.9814], ["O", 0.2253, 0.9776, 0.6734], ["O", 0.0323, 0.4404, 0.7889], ["O", 0.3631, 0.9109, 0.6], ["Zr", 0.8935, 0.4065, 0.9042], ["O", 0.9737, 0.7288, 0.5998], ["Zr", 0.1495, 0.5239, 0.7432], ["O", 0.1392, 0.8989, 0.6006], ["O", 0.253, 0.4358, 0.7867], ["O", 0.4622, 0.7812, 0.9464], ["Zr", 0.9757, 0.7268, 0.6707], ["O", 0.5967, 0.1097, 0.4988], ["O", 0.7858, 0.2525, 0.7554], ["O", 0.2557, 0.2847, 0.8801], ["O", 0.4054, 0.9372, 0.5032], ["O", 0.0479, 0.1026, 0.7022], ["O", 0.6274, 0.4501, 0.6114], ["O", 0.9895, 0.901, 0.6797], ["Hf", 0.6624, 0.2746, 0.9328], ["O", 0.3702, 0.1232, 0.5512], ["Zr", 0.3347, 0.6308, 0.5474], ["Zr", 0.6269, 0.6053, 0.5641], ["O", 0.7159, 0.2624, 0.5393], ["Zr", 0.7597, 0.3482, 0.5948], ["O", 0.0948, 0.7722, 0.8635], ["O", 0.1884, 0.939, 0.9487], ["O", 0.8269, 0.4009, 0.8402], ["O", 0.3928, 0.0863, 0.8041], ["O", 0.6311, 0.6107, 0.9832], ["Zr", 0.0571, 0.0331, 0.6395], ["O", 0.8646, 0.5853, 0.6483], ["O", 0.6422, 0.695, 0.6249], ["O", 0.3852, 0.0938, 0.884], ["Hf", 0.385, 0.4163, 0.9054], ["O", 0.2664, 0.5507, 0.6946], ["O", 0.2791, 0.4712, 0.5657], ["O", 0.0325, 0.5042, 0.8829], ["O", 0.5524, 0.9046, 0.8684], ["O", 0.7958, 0.34, 0.6652], ["O", 0.1591, 0.2338, 0.8071], ["O", 0.5859, 0.2107, 0.8819], ["O", 0.6545, 0.2095, 0.6155], ["Zr", 0.1449, 0.3946, 0.8378], ["Zr", 0.6977, 0.3516, 0.7185], ["O", 0.7021, 0.7173, 0.5276], ["O", 0.4768, 0.7135, 0.5726], ["O", 0.0169, 0.5136, 0.5301], ["Zr", 0.4382, 0.6097, 0.6926], ["O", 0.719, 0.9559, 0.9437], ["O", 0.5944, 0.7174, 0.7204], ["O", 0.4848, 0.3107, 0.5673], ["O", 0.6547, 0.4394, 0.7813], ["O", 0.2006, 0.0565, 0.7594], ["O", 0.9989, 0.3381, 0.957], ["O", 0.4776, 0.5624, 0.9102], ["Hf", 0.3109, 0.2952, 0.554], ["Zr", 0.9463, 0.5485, 0.5827], ["Zr", 0.4986, 0.3459, 0.6321], ["O", 0.9512, 0.6318, 0.8181], ["Zr", 0.5251, 0.0716, 0.8496], ["Hf", 0.6634, 0.8817, 0.7264], ["O", 0.7638, 0.6543, 0.7807]]}, "definitions": "The barrier for holes is the channel's valence edge less the insulator's, and that for electrons is the insulator's conduction edge less the channel's. By our own rule, the glass's valence edge passes over one filled level for every 20 anions, which in oxides usually puts it 0.2 to 0.7 eV under the highest, and with nitrogen can put it further. Its conduction edge passes over up to as many empty levels that are spread over fewer than ten atoms.", "run_times": ["r²SCAN and HSE06 on the channel's crystal in our DFT code (8 atoms): 91 s on 16 vCPUs (AMD EPYC).", "melt, quench and vibrations of the glass with PET-MAD, 6 runs (105 atoms): 776 to 2,480 s each on 4 vCPUs (AMD EPYC, Intel Xeon).", "r²SCAN relaxation of the glass in our DFT code, 6 runs (105 atoms): 126 to 591 s each on 16 vCPUs (AMD EPYC, Intel Xeon).", "levels of the glass in our DFT code, once with HSE06 and twice with dielectric-dependent PBE0, 6 runs (105 atoms): 230 to 538 s each on 16 vCPUs (AMD EPYC, Intel Xeon).", "melt and quench of the insulator on the channel with PET-MAD, 10 runs (235 atoms): 645 to 1,316 s each on 16 vCPUs (AMD EPYC, Intel Xeon).", "r²SCAN relaxation of the stack in our DFT code, 10 runs (235 atoms): 306 to 740 s each on 16 vCPUs (AMD EPYC, Intel Xeon)."]}